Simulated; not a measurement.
{"film": "amorphous In–Ga–Zn oxide (In:Ga:Zn = 5:1:6)", "defect": "one H in an oxygen vacancy", "method": "Plane-wave PAW DFT in VASP 6.6.1, with the potentials In_d, Ga_d_GW, Zn, O and H, at 450 eV, in a periodic amorphous cell of about 72 metal atoms, made self-consistent at the one k-point (¼, ¼, ¼). Each run begins with a rough one in PBEsol, which in a charged cell gives a BRMIX warning, as it starts from neutral atoms. Every run is a single point at a structure that r²SCAN relaxed in our DFT code, in a cell that a learned potential had quenched. A defect's structure is a minimum from a search about one site. It needn't be the lowest there, nor its charge the stable one. The cell has one defect for about 100 O, and a uniform background cancels any charge. Its O are matched to the perfect film's by the least movement, which also names any vacant site, and a distance from the defect is from the nearest of that site and its H. r²SCAN and LAK are meta-GGAs, and HSE06 is a screened hybrid. A quadrupole coupling, as NMR sees it, is C_Q = eQV_zz/h, where V_zz is the largest principal value in size of the electric field gradient at the nucleus, with the atoms at rest and no spin. η is that tensor's asymmetry, from 0 to 1, and near 1 the sign of C_Q means little. Q is 2.85783 for ²H, −25.58 for ¹⁷O, 772 for ¹¹⁵In, 107 for ⁷¹Ga and 122 for ⁶⁷Zn, in mb (Pyykkö, Mol. Phys. 116, 1328, 2018), the last good to 8%. The cores are frozen, so their polarisation is left out. The atoms described are any H, any hydroxyl's O, the nearest metal to any H on metal and, where electrons are trapped, the nearby metal or pair of metals whose spheres gain most s electrons in r²SCAN. Beside an H, those must also match the metals that hold the electrons in our DFT code. If that leaves no O or no metal, the most changed one is added, which is that within 4 Å whose 1s level the defect moves most, up or down. In, Ga and Zn count as bonded to O within 2.65, 2.35 and 2.5 Å, and to H within 2.45, 2.2 and 2.25, and H to O within 1.3.", "film's_making": "The film is modelled by 7 cubic, periodic and stoichiometric cells of 162 atoms, with no surface and no hydrogen of their own. A learned potential cooled each from a melt, at 10 K/ps from 1,900 to 700 K, at no pressure. 1 more of this film's cells was dropped for beginning to crystallise. r²SCAN relaxed the cells to zero pressure, though a cube keeps a shear stress of about 1 GPa, and aged them: it put a vacancy (neutral, and +2) or a proton at each O, or a hydride beside each metal atom, relaxed, undid that and relaxed again, and kept any form that was over 0.04 eV lower with no O–O or metal–metal bond. A wider search can still find lower ones. A sputtered or ALD film isn't made so, and its structure may differ.", "known_errors": "Against PySCF's r²SCAN with all electrons in 11 small molecules, the gradients at In, Ga and Zn were on average 10 to 12% too small with the usual potentials, and 2 to 4% with semicore ones, which free the next s and p shells. With either they were about 4% too small at O, and 3% too large at H. In four cells of amorphous InGaZnO₄, semicore potentials raised In's by 10%, Ga's by 9% and Zn's by 4%. No value here is corrected for that. In five defects' cells with the usual potentials, a cutoff of 600 eV or four k-points moved an element's in r²SCAN by under 1% on average. No larger cell was tried, and no second code has repeated a film.", "lab_check": "Against seven measured couplings of Zn, Ga and O in crystalline oxides and hydroxides, r²SCAN's median miss was 20%, which misses our bar of 15%, LAK's 20% and HSE06's 18%. r²SCAN's were 20 to 26% too small at three Ga, 43% at the one Zn, and up to 17% too large at three O. With semicore potentials, which we tried afterwards, its median miss was 18%. We found none at In or H, or in a film.", "series": "Quadrupole couplings: single H atoms in oxygen vacancies in amorphous In–Ga–Zn oxide (In:Ga:Zn = 5:1:6)", "cell": {"name": "cell 3, site 73", "atoms_with_no_defect": "In30 Ga6 Zn36 O90", "side_Å": 12.78, "film's_density_g/cm³": 6.14}, "charge": "−1", "hydrogen_is": "H on metal", "metals_about_the_vacant_site_in_the_perfect_film": "InGaZn", "atoms_within_4_Å_of_the_defect_or_described_below,_by_their_numbers_in_this_cell,_xyz_in_Å": "the vacant site: -0.94 2.58 -1.63; H 161: 0.00 0.00 0.00; Ga 33: 1.33 -0.83 0.05; In 11: -2.17 3.72 -1.53; Zn 60: -0.50 1.59 0.45; In 3: 0.93 2.87 -2.12; O 111: -2.09 1.16 -0.69; In 22: -1.50 0.52 -2.56; O 94: 0.56 -2.52 0.20; O 104: 0.41 1.07 -3.36; O 126: 1.24 2.41 0.48; O 153: 2.38 -0.33 1.52; O 154: -0.62 -1.37 -2.43; O 101: 2.69 -0.59 -1.16; Zn 57: -1.14 -2.74 1.07; O 142: 1.29 4.82 -1.32; O 125: -1.39 1.99 2.08; O 127: -4.01 3.22 -2.43; O 149: -2.54 -2.04 -0.14; O 107: -3.08 3.97 0.57; O 97: -1.80 5.23 -3.72; O 147: -2.68 0.82 -4.30; O 120: 1.40 3.58 -4.22; In 26: -3.67 -0.24 0.20; O 96: -2.36 5.95 -1.06; Zn 55: 0.27 -3.30 -1.67; Zn 37: 0.05 5.04 -4.27; In 5: 2.59 1.74 2.17; O 119: 2.91 2.38 -1.88; Zn 52: -2.29 -2.42 -2.06", "about_this_form": ["This form is a minimum in r²SCAN, but not in HSE06. Relaxing it in HSE06 in our DFT code led to another structure, with a move of 1.0 Å and a formation energy about 0.2 eV lower. All values here, HSE06's included, are at r²SCAN's structure.", "A wider search in r²SCAN has since found a lower form at this site and charge.", "The perfect film here is a lower form of the cell, to which the search for this defect led.", "Its H is bonded as at charge +1, and metals nearby trap the two further electrons. Except in Ga-rich films with no In, such forms nearly always lie over their site's form at +1 in HSE06, even with the Fermi level at the conduction edge."], "nuclei": [{"nucleus": "²H of atom 161", "is": "an H on metal", "neighbours_(and_how_many_O_each_metal_has)": "Ga at 1.57 Å (3 O), Zn at 1.72 Å (3 O); nearest O at 2.48 and 2.59 Å", "C_Q_MHz": {"r²SCAN": 0.095, "LAK": 0.098, "HSE06": 0.097}, "η": {"r²SCAN": 0.15, "LAK": 0.15, "HSE06": 0.15}}, {"nucleus": "¹⁷O of atom 125", "is": "the most changed O within 4 Å", "neighbours_(and_how_many_O_each_metal_has)": "Zn at 1.90 Å (3 O), Zn at 1.90 Å (4 O), In at 2.06 Å (6 O)", "from_the_defect_Å": 3.2, "in_the_perfect_film": "Zn at 1.89 Å (4 O), Zn at 1.97 Å (4 O), In at 2.11 Å (6 O), In at 2.42 Å (6 O)", "moved_from_there_Å": 0.32, "in_the_perfect_film_in_r²SCAN": {"C_Q_MHz": -2.55, "η": 0.93}, "C_Q_MHz": {"r²SCAN": 4.39, "LAK": 4.12, "HSE06": 4.58}, "η": {"r²SCAN": 0.56, "LAK": 0.57, "HSE06": 0.55}}, {"nucleus": "⁷¹Ga of atom 33", "is": "the nearest metal to an H on metal", "neighbours": "O at 1.83, 1.86 and 1.88 Å; H at 1.57 Å; nearest metal In at 3.05 Å", "from_the_defect_Å": 1.57, "in_the_perfect_film": "O at 1.83, 1.87, 1.87 and 1.90 Å; nearest metal In at 3.06 Å", "moved_from_there_Å": 0.28, "in_the_perfect_film_in_r²SCAN": {"C_Q_MHz": -14.6, "η": 0.94}, "C_Q_MHz": {"r²SCAN": -17.6, "LAK": -17.4, "HSE06": -17.9}, "η": {"r²SCAN": 0.53, "LAK": 0.54, "HSE06": 0.53}}, {"nucleus": "¹¹⁵In of atom 11", "is": "a metal with a share of the trapped electrons", "neighbours": "O at 2.10, 2.29 and 2.31 Å; nearest metal In at 3.26 Å", "from_the_defect_Å": 1.68, "in_the_perfect_film": "O at 2.04, 2.09, 2.13, 2.30 and 2.31 Å; nearest metal In at 3.37 Å", "moved_from_there_Å": 0.43, "s_electrons_gained_in_r²SCAN": 0.14, "in_the_perfect_film_in_r²SCAN": {"C_Q_MHz": 181, "η": 0.61}, "C_Q_MHz": {"r²SCAN": -257, "LAK": -272, "HSE06": -275}, "η": {"r²SCAN": 0.77, "LAK": 0.73, "HSE06": 0.75}}, {"nucleus": "¹¹⁵In of atom 3", "is": "a metal with a share of the trapped electrons", "neighbours": "O at 2.06, 2.13, 2.25 and 2.27 Å; nearest metal Zn at 3.18 Å", "from_the_defect_Å": 1.96, "in_the_perfect_film": "O at 2.04, 2.13, 2.18, 2.24, 2.31 and 2.51 Å; nearest metal Zn at 3.12 Å", "moved_from_there_Å": 0.28, "s_electrons_gained_in_r²SCAN": 0.06, "in_the_perfect_film_in_r²SCAN": {"C_Q_MHz": -208, "η": 0.74}, "C_Q_MHz": {"r²SCAN": 245, "LAK": 249, "HSE06": 259}, "η": {"r²SCAN": 0.55, "LAK": 0.61, "HSE06": 0.56}}], "other_atoms_within_4_Å": {"columns": "the atom (and its neighbours), its distance from the defect in Å, C_Q in MHz in the perfect film in r²SCAN, the same here in r²SCAN, LAK and HSE06, and η here in r²SCAN", "rows": ["Zn 60 (3 O and 1 H, was 4 O) 1.72 38.6 33.5 33.8 34.0 0.24", "O 111 (In2Zn, was InGaZn) 2.05 -4.40 3.79 3.55 3.96 0.84", "In 22 (4 O, was 5 O) 2.33 180 217 216 229 0.70", "O 94 (InGaZn2) 2.59 2.74 2.57 2.54 2.58 0.90", "O 104 (In3Zn) 2.66 -2.20 2.61 2.30 2.81 0.72", "O 126 (In2Zn, was In3Zn) 2.76 2.92 4.46 4.16 4.69 0.77", "O 153 (In2GaZn) 2.84 2.86 3.23 2.99 3.30 0.43", "O 154 (In2Zn2) 2.86 5.00 4.55 4.23 4.75 0.37", "O 101 (In2Ga) 2.99 -4.08 -4.33 -4.15 -4.48 0.78", "Zn 57 (4 O) 3.15 41.4 41.9 42.6 42.3 0.53", "O 142 (In2Ga) 3.18 3.57 3.79 3.46 3.98 0.49", "O 127 (In3Zn) 3.24 -2.82 -2.40 -2.18 -2.62 0.48", "O 149 (InZn3) 3.26 2.09 2.24 2.15 2.32 0.18", "O 107 (In4) 3.37 2.09 2.09 1.94 2.21 0.81", "O 97 (InZn2, was In2Zn2) 3.49 -1.19 2.78 2.73 2.91 0.40", "O 147 (In2Zn2) 3.64 -3.45 -3.32 -3.16 -3.54 0.82", "O 120 (In2Zn2) 3.64 -3.16 -3.23 -3.07 -3.39 0.47", "In 26 (6 O, was 5 O) 3.69 -246 -143 -141 -150 0.30", "O 96 (In4) 3.71 -2.43 -2.47 -2.38 -2.60 0.30", "Zn 55 (5 O) 3.71 -14.5 -13.2 -13.5 -13.8 0.54", "Zn 37 (4 O) 3.75 -12.7 -14.7 -15.0 -15.5 0.45", "In 5 (6 O) 3.80 -132 116 116 -119 0.98", "O 119 (In2Zn) 3.87 4.75 5.34 5.01 5.60 0.19", "Zn 52 (4 O) 3.92 -19.6 -18.4 -18.7 -19.2 0.43"]}, "run_times": ["r²SCAN ground state, with core levels and field gradients, in VASP, 2 runs (162 atoms): 576 to 595 s each on 16 vCPUs (AMD EPYC, Intel Xeon).", "LAK ground state, with core levels and field gradients, in VASP (162 atoms): 648 s on 16 vCPUs (Intel Xeon).", "HSE06 ground state, with core levels and field gradients, in VASP (162 atoms): 2,448 s on 16 vCPUs (Intel Xeon)."]}